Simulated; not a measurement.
{"formula": "C26H24MnN6O2S2", "space_group": "P-1", "property": "band gap and magnetic moments under pressure", "method": {"name": "r²SCAN+rVV10, from cells of slightly less and more volume with the shape and atoms relaxed, at 0 K", "program": "dft", "known_error": "In our tests of r²SCAN on nine mostly stiff crystals without moments, the gap's dE/d ln V was on average 1.0 eV from the measured one and its dE/dP 7 meV per GPa, though a soft crystal's error per GPa can be many times that, and those tests say nothing of a magnet's slopes."}, "notes": ["Its molecules, chains or layers are only weakly bound to one another, so the modulus, and any slope per GPa, is rough.", "The remaining notes are on the crystal's structure and ground state.", "Without a U, the gap in r²SCAN+rVV10 of a compound with moments on an open d shell can be several times too narrow.", "r²SCAN+rVV10 can choose the wrong magnetic order, or give one to a crystal that really has none."], "structure": {"cell": {"a": 5.661, "b": 8.641, "c": 12.666, "alpha": 85.59, "beta": 84.66, "gamma": 74.27}, "sites": [["N", "2i", 0.0202, 0.7663, 0.9374], ["N", "2i", 0.0537, 0.4276, 0.1468], ["N", "2i", 0.3253, 0.8913, 0.0809], ["H", "2i", 0.049, 0.4536, 0.3599], ["H", "2i", 0.1208, 0.3624, 0.6933], ["H", "2i", 0.1324, 0.05, 0.2771], ["H", "2i", 0.1994, 0.6235, 0.1531], ["H", "2i", 0.2626, 0.2033, 0.5751], ["H", "2i", 0.3058, 0.7966, 0.7], ["H", "2i", 0.3328, 0.2089, 0.1208], ["H", "2i", 0.3018, 0.4034, 0.8566], ["H", "2i", 0.3733, 0.4385, 0.208], ["H", "2i", 0.3937, 0.6457, 0.9656], ["H", "2i", 0.4161, 0.0536, 0.4127], ["H", "2i", 0.4646, 0.6558, 0.5332], ["Mn", "1a", 0, 0, 0], ["C", "2i", 0.0667, 0.5609, 0.311], ["C", "2i", 0.064, 0.1177, 0.3474], ["C", "2i", 0.113, 0.7183, 0.4685], ["C", "2i", 0.1465, 0.279, 0.1104], ["C", "2i", 0.1372, 0.2033, 0.5153], ["C", "2i", 0.1832, 0.7977, 0.639], ["C", "2i", 0.1871, 0.5153, 0.2017], ["C", "2i", 0.1861, 0.5189, 0.8791], ["C", "2i", 0.2206, 0.6399, 0.3683], ["C", "2i", 0.2292, 0.6401, 0.9313], ["C", "2i", 0.2239, 0.1191, 0.4241], ["C", "2i", 0.2719, 0.7188, 0.5465], ["C", "2i", 0.4957, 0.9067, 0.1216], ["O", "2i", 0.4326, 0.6351, 0.3357], ["S", "2i", 0.2717, 0.0683, 0.8223]], "relaxed_in": "r²SCAN+rVV10", "starting_structure": "a measured one from the Crystallography Open Database"}, "values": {"gap_slope_with_pressure_meV_per_GPa": -91.0, "gap_slope_with_log_volume_eV": 1.26, "least_direct_gap_slope_with_log_volume_eV": 1.22, "log_moment_slope_with_log_volume": 0.0, "hydrostatic_bulk_modulus_GPa": 13.8}, "ground_state": {"method": "r²SCAN+rVV10", "program": "dft", "energy_above_hull_meV_per_atom": 207, "band_gap_eV": 1.84, "magnetic_order": "antiferromagnetic"}, "notes_on_the_results": {"notes": ["With 2% less and more volume (steps of 0.02 in ln V), and the shape and atoms relaxed, in the same magnetic order, the pressure changes by +0.30 and −0.25 GPa, which is a bulk modulus of 13.8 GPa. Each 1% of volume changes a by 0.31%, b by 0.20% and c by 0.40%, and the angles too.", "The r²SCAN+rVV10 gap changes by −26 meV when squeezed and by +24 meV when stretched, so dE/d ln V is 1.26 eV and dE/dP is −91.0 meV per GPa.", "The least direct gap changes by −25 meV when squeezed and by +24 meV when stretched, so its dE/d ln V is 1.22 eV and its dE/dP is −88.1 meV per GPa.", "The integral of the spin density's size, which is 0.08 μB per atom, changes by 0.00% when squeezed and by −0.01% when stretched, so d ln m/d ln V is 0.00.", "The remaining notes are on the crystal's structure and ground state.", "Its volume ends 7% smaller than in the measured structure from which it began. The calculation leaves out thermal and zero-point expansion."]}, "run_times": {"this_property": ["r²SCAN+rVV10 relaxation in a fixed cell, 11 runs (122 atoms, 48 k-points, spin-polarised): from 2.3 min (4 steps) to 5.4 min (11 steps) on 16 vCPUs (AMD EPYC), summing to 42 min.", "r²SCAN+rVV10 single point with band energies, 3 runs (122 atoms, 48 k-points, spin-polarised): from 1.9 min (bands at 28 k-points) to 2.0 min (bands at 52 k-points) on 16 vCPUs (AMD EPYC), summing to 5.8 min.", "Together these used 13 vCPU-hours."]}}